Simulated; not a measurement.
{"material": "W(110) on YSi(111) (CrB structure)", "family": "metal films on silicides and a germanide", "design": {"metal": "W(110)", "substrate": "YSi(111)"}, "interface": "W(110) on YSi(111) (CrB structure)", "metal_structure": "bcc", "model": "A clean film on a clean face, at 0 K. It is strained to a common cell with at least six of its atoms to a layer, and never to a smaller one or a multiple of that, even where the two lattices match, so it usually meets the face at many different sites. The work of adhesion is the work to part them, or twice the metal's surface energy if that is less. The contact angle follows from it by the Young–Dupré equation.", "method": "r²SCAN+rVV10 with PAW at 450 eV, in the DFT code. The learned potential PET-MAD searched for the face's reconstruction and the film's placing, and DFT relaxed the lowest that it found, with the ceramic's lower half held and the film's outer layers rigid. There is no dipole correction. Each material's crystal and surface energy, and an insulator's band edges, were calculated once beforehand, and aren't among this design's timed runs.", "check_against_measurements": {"summary": "No measurement of wetting was found for these crystals, so the values are unchecked. On insulating oxides and halides, the same method's changes were 0.73 J/m² off, against 0.84 for predicting none.", "properties": {}}, "work_of_adhesion_J_per_m2": 3.42, "work_to_part_J_per_m2": 3.42, "work_to_part_before_sides_relax_J_per_m2": 3.99, "work_to_part_by_PET_MAD_J_per_m2": 3.0, "given_back_as_sides_relax_J_per_m2": {"film": 0.19, "ceramic": 0.39}, "contact_angle_degrees": 97, "metal_surface_energy_J_per_m2": 3.91, "ceramic_surface_energy_mean_of_both_faces_J_per_m2": 1.32, "first_layer_above_highest_ceramic_atom_angstrom": 1.91, "first_layer_to_nearest_ceramic_atom": {"W–Si": {"least_angstrom": 2.44, "mean_angstrom": 2.74, "film_atoms": 18, "film_atoms_near_the_least": 12, "near_means_within_angstrom": 0.35}, "W–Y": {"least_angstrom": 2.77, "mean_angstrom": 3.18, "film_atoms": 18, "film_atoms_near_the_least": 7, "near_means_within_angstrom": 0.35}}, "in_the_top_angstrom_of_a_cell_of_the_bare_face": "2 Si and 2 Y", "area_angstrom2": 125.4, "film_principal_strains": [0.0229, -0.0365], "angle_as_laid_between_film_shortest_in_plane_bond_and_face_shortest_repeat_degrees": 19.2, "k_mesh": [3, 2, 1], "crystals": ["YSi is indexed in Cmcm, with a = 4.275 Å, b = 10.536 Å, c = 3.833 Å, as DFT relaxed it. It started from the Materials Project's entry mp-9972, which PET-MAD relaxed first."], "structure_relaxed_by_PET_MAD": {"cell_angstrom": [[7.292, 5.512, 0.0], [-8.156, 11.025, 0.0], [0.0, 0.0, 26.443]], "elements": ["Si", "Si", "Si", "Si", "Y", "Y", "Y", "Y", "Y", "Y", "Y", "Y", "Si", "Si", "Si", "Si", "Si", "Si", "Si", "Si", "Y", "Y", "Y", "Y", "Y", "Y", "Y", "Y", "Si", "Si", "Si", "Si", "Si", "Si", "Si", "Si", "Y", "Y", "Y", "Y", "Y", "Y", "Y", "Y", "Si", "Si", "Si", "Si", "W", "W", "W", "W", "W", "W", "W", "W", "W", "W", "W", "W", "W", "W", "W", "W", "W", "W", "W", "W", "W", "W", "W", "W", "W", "W", "W", "W", "W", "W", "W", "W", "W", "W", "W", "W", "W", "W", "W", "W", "W", "W", "W", "W", "W", "W", "W", "W", "W", "W", "W", "W", "W", "W", "W", "W", "W", "W", "W", "W", "W", "W", "W", "W", "W", "W", "W", "W", "W", "W", "W", "W"], "positions_angstrom": [[-2.296, 10.754, 5.5], [-0.688, 16.267, 5.5], [1.782, 5.242, 5.5], [3.389, 10.754, 5.5], [1.918, 8.164, 5.73], [-3.767, 8.164, 5.73], [-2.16, 13.676, 5.73], [0.31, 2.652, 5.73], [-1.051, 5.959, 6.313], [0.556, 11.472, 6.313], [-5.129, 11.472, 6.313], [4.634, 5.959, 6.313], [-0.964, 8.922, 6.362], [0.644, 14.434, 6.362], [3.114, 3.41, 6.362], [4.722, 8.922, 6.362], [-2.406, 7.999, 8.264], [-0.799, 13.511, 8.264], [1.672, 2.487, 8.264], [3.279, 7.999, 8.264], [-2.236, 10.94, 8.443], [-7.921, 10.94, 8.443], [1.842, 5.427, 8.443], [-3.843, 5.427, 8.443], [0.479, 8.791, 9.103], [-5.199, 8.764, 9.053], [-3.578, 14.295, 9.048], [-1.086, 3.278, 9.142], [-0.964, 6.244, 9.12], [0.636, 11.754, 9.09], [-5.023, 11.704, 9.156], [4.68, 6.237, 9.21], [-0.93, 10.895, 12.229], [-6.527, 10.703, 11.052], [3.233, 5.244, 11.157], [-2.652, 5.179, 12.276], [-2.471, 8.015, 11.381], [-0.802, 13.65, 11.25], [1.968, 2.597, 11.273], [3.438, 8.081, 11.403], [0.287, 5.888, 11.656], [1.903, 11.469, 11.599], [-3.688, 11.357, 11.689], [6.22, 5.82, 11.595], [0.464, 8.841, 12.076], [-5.412, 8.838, 12.044], [-3.479, 14.411, 11.994], [-0.574, 3.036, 12.267], [2.664, 19.438, 14.186], [0.154, 18.589, 14.211], [-2.352, 17.791, 14.245], [-4.736, 16.755, 13.903], [0.121, 21.268, 14.239], [-2.449, 20.523, 14.292], [-4.914, 19.596, 14.32], [-7.308, 18.589, 14.236], [-2.501, 23.23, 14.205], [-5.001, 22.329, 14.308], [-7.471, 21.386, 14.238], [-2.674, 25.964, 14.2], [-5.11, 25.065, 14.213], [-7.632, 24.122, 14.103], [-10.123, 23.199, 14.244], [-5.343, 27.805, 14.377], [0.358, 15.857, 13.932], [-2.128, 14.94, 14.148], [-3.28, 13.129, 16.475], [1.514, 17.676, 16.468], [-0.954, 16.752, 16.422], [-3.439, 15.853, 16.406], [1.382, 20.465, 16.429], [-1.09, 19.52, 16.488], [-3.578, 18.599, 16.456], [-6.031, 17.666, 16.45], [-1.223, 22.298, 16.473], [-3.716, 21.411, 16.51], [-6.187, 20.447, 16.494], [-1.363, 25.049, 16.468], [-3.841, 24.15, 16.481], [-6.35, 23.236, 16.465], [-8.814, 22.308, 16.457], [-3.989, 26.88, 16.494], [-6.496, 25.952, 16.433], [-8.95, 25.07, 16.41], [2.699, 19.535, 18.707], [0.22, 18.617, 18.707], [-2.259, 17.698, 18.707], [-4.738, 16.779, 18.707], [0.076, 21.373, 18.707], [-2.403, 20.454, 18.707], [-4.882, 19.535, 18.707], [-7.36, 18.617, 18.707], [-2.547, 23.21, 18.707], [-5.025, 22.291, 18.707], [-7.504, 21.373, 18.707], [-2.69, 25.966, 18.707], [-5.169, 25.048, 18.707], [-7.648, 24.129, 18.707], [-10.127, 23.21, 18.707], [-5.313, 27.804, 18.707], [0.364, 15.86, 18.707], [-2.115, 14.942, 18.707], [-3.282, 13.104, 20.943], [1.531, 17.698, 20.943], [-0.948, 16.779, 20.943], [-3.426, 15.86, 20.943], [1.387, 20.454, 20.943], [-1.091, 19.535, 20.943], [-3.57, 18.617, 20.943], [-6.049, 17.698, 20.943], [-1.235, 22.291, 20.943], [-3.714, 21.373, 20.943], [-6.193, 20.454, 20.943], [-1.379, 25.048, 20.943], [-3.858, 24.129, 20.943], [-6.337, 23.21, 20.943], [-8.816, 22.291, 20.943], [-4.002, 26.885, 20.943], [-6.48, 25.966, 20.943], [-8.959, 25.048, 20.943]]}, "structure_relaxed_by_DFT": {"cell_angstrom": [[7.292, 5.512, 0.0], [-8.156, 11.025, 0.0], [0.0, 0.0, 26.443]], "elements": ["Si", "Si", "Si", "Si", "Y", "Y", "Y", "Y", "Y", "Y", "Y", "Y", "Si", "Si", "Si", "Si", "Si", "Si", "Si", "Si", "Y", "Y", "Y", "Y", "Y", "Y", "Y", "Y", "Si", "Si", "Si", "Si", "Si", "Si", "Si", "Si", "Y", "Y", "Y", "Y", "Y", "Y", "Y", "Y", "Si", "Si", "Si", "Si", "W", "W", "W", "W", "W", "W", "W", "W", "W", "W", "W", "W", "W", "W", "W", "W", "W", "W", "W", "W", "W", "W", "W", "W", "W", "W", "W", "W", "W", "W", "W", "W", "W", "W", "W", "W", "W", "W", "W", "W", "W", "W", "W", "W", "W", "W", "W", "W", "W", "W", "W", "W", "W", "W", "W", "W", "W", "W", "W", "W", "W", "W", "W", "W", "W", "W", "W", "W", "W", "W", "W", "W"], "positions_angstrom": [[-2.296, 10.754, 5.5], [-0.688, 16.267, 5.5], [1.782, 5.242, 5.5], [3.389, 10.754, 5.5], [1.918, 8.164, 5.73], [-3.767, 8.164, 5.73], [-2.16, 13.676, 5.73], [0.31, 2.652, 5.73], [-1.051, 5.959, 6.313], [0.556, 11.472, 6.313], [-5.129, 11.472, 6.313], [4.634, 5.959, 6.313], [-0.964, 8.922, 6.362], [0.644, 14.434, 6.362], [3.114, 3.41, 6.362], [4.722, 8.922, 6.362], [-2.406, 7.999, 8.264], [-0.799, 13.511, 8.264], [1.672, 2.487, 8.264], [3.279, 7.999, 8.264], [-2.236, 10.94, 8.443], [-7.921, 10.94, 8.443], [1.842, 5.427, 8.443], [-3.843, 5.427, 8.443], [0.474, 8.795, 9.083], [-5.199, 8.76, 9.034], [-3.577, 14.293, 9.028], [-1.085, 3.288, 9.114], [-0.964, 6.238, 9.117], [0.633, 11.751, 9.091], [-5.019, 11.702, 9.158], [4.701, 6.23, 9.199], [-0.928, 10.865, 12.154], [-6.538, 10.695, 11.002], [3.272, 5.258, 11.075], [-2.614, 5.135, 12.199], [-2.449, 7.996, 11.342], [-0.788, 13.641, 11.23], [1.988, 2.618, 11.241], [3.435, 8.1, 11.353], [0.333, 5.889, 11.625], [1.929, 11.49, 11.582], [-3.672, 11.368, 11.672], [6.23, 5.832, 11.571], [0.461, 8.826, 12.042], [-5.406, 8.865, 12.038], [-3.472, 14.449, 11.98], [-0.521, 3.031, 12.249], [2.698, 19.419, 14.168], [0.193, 18.548, 14.177], [-2.336, 17.768, 14.21], [-4.728, 16.729, 13.9], [0.147, 21.24, 14.192], [-2.425, 20.493, 14.253], [-4.872, 19.535, 14.279], [-7.297, 18.58, 14.182], [-2.461, 23.208, 14.143], [-4.957, 22.287, 14.241], [-7.448, 21.365, 14.187], [-2.651, 25.942, 14.151], [-5.083, 25.017, 14.178], [-7.598, 24.11, 14.074], [-10.097, 23.194, 14.188], [-5.318, 27.777, 14.33], [0.366, 15.831, 13.926], [-2.092, 14.922, 14.117], [-3.255, 13.099, 16.417], [1.542, 17.655, 16.415], [-0.93, 16.732, 16.384], [-3.411, 15.836, 16.359], [1.41, 20.436, 16.376], [-1.07, 19.504, 16.442], [-3.558, 18.584, 16.4], [-6.018, 17.641, 16.396], [-1.209, 22.277, 16.405], [-3.695, 21.38, 16.452], [-6.168, 20.434, 16.43], [-1.351, 25.031, 16.41], [-3.818, 24.117, 16.42], [-6.316, 23.206, 16.408], [-8.784, 22.29, 16.4], [-3.964, 26.854, 16.425], [-6.464, 25.927, 16.392], [-8.922, 25.042, 16.36], [2.721, 19.515, 18.656], [0.242, 18.597, 18.656], [-2.237, 17.678, 18.656], [-4.715, 16.759, 18.656], [0.098, 21.353, 18.656], [-2.38, 20.434, 18.656], [-4.859, 19.515, 18.656], [-7.338, 18.597, 18.656], [-2.524, 23.19, 18.656], [-5.003, 22.271, 18.656], [-7.482, 21.353, 18.656], [-2.668, 25.946, 18.656], [-5.147, 25.028, 18.656], [-7.626, 24.109, 18.656], [-10.104, 23.19, 18.656], [-5.291, 27.784, 18.656], [0.386, 15.84, 18.656], [-2.093, 14.922, 18.656], [-3.26, 13.084, 20.891], [1.554, 17.678, 20.891], [-0.925, 16.759, 20.891], [-3.404, 15.84, 20.891], [1.41, 20.434, 20.891], [-1.069, 19.515, 20.891], [-3.548, 18.597, 20.891], [-6.027, 17.678, 20.891], [-1.213, 22.271, 20.891], [-3.692, 21.353, 20.891], [-6.17, 20.434, 20.891], [-1.357, 25.028, 20.891], [-3.836, 24.109, 20.891], [-6.314, 23.19, 20.891], [-8.793, 22.271, 20.891], [-3.98, 26.865, 20.891], [-6.458, 25.946, 20.891], [-8.937, 25.028, 20.891]]}, "notes_on_the_results": {"warnings": ["The ceramic's top, from which the height is taken, is at its highest Si, and 0.29 Å above the bare face's. Of the atoms in its outer 1 Å, 3 of 8 Si have risen by 0.29 to 1.09 Å, 2 of 8 Y have risen by 0.18 to 0.19 Å, 1 of 8 Si has sunk by 0.11 Å and 3 of 8 Y have sunk by 0.11 to 0.16 Å. The rest have kept their heights within 0.1 Å.", "The ceramic itself would cleave for less than the work of adhesion, at 2.64 J/m²."]}, "run_times": ["search of a film's placings with PET-MAD (120 atoms): 125 s on 16 vCPUs (AMD EPYC).", "r²SCAN+rVV10 relaxation of a slab, 5 runs (48 to 120 atoms): 74 to 717 s each on 16 vCPUs (Intel Xeon)."]}